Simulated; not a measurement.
{"formula": "Ti3SiC2", "space_group": "P6_3/mmc", "property": "the elastic constants, and the bulk, shear and Young's moduli", "method": {"name": "small strains, starting from the crystal as relaxed in RPBE", "program": "our DFT code", "run_in": "RPBE", "as_run": ["Our DFT code strained the relaxed crystal, in RPBE."], "in_general": "The cell is strained slightly along each independent direction, its atoms are relaxed, and the elastic constants are read from the stresses, in the ground state's own method and magnetic order. The moduli are Hill's means for a dense polycrystal at 0 K. They say how a perfect crystal gives at first, and nothing of when it yields or breaks. Our DFT code, VASP or ABINIT gives the forces and stresses, and our own scripts fit the constants to them. Outside our DFT code they also relax the atoms, and they correct VASP's stress for its cutoff."}, "notes": ["Our DFT code strained the relaxed crystal, in RPBE."], "values": {"bulk_modulus_in_GPa": 175, "shear_modulus_in_GPa": 134, "Young's_modulus_in_GPa": 320}, "structure": {"cell": {"a": 3.092, "c": 17.839}, "sites": [["Ti", "2a", 0, 0, 0], ["Ti", "4f", "1/3", "2/3", 0.1346], ["Si", "2b", 0, 0, 0.25], ["C", "4f", "1/3", "2/3", 0.5723]], "relaxed_in": "RPBE", "starting_structure": "a measured one from the Crystallography Open Database"}, "notes_on_the_results": {"notes": ["Elastic constants in GPa (atoms relaxed under strains of about 2%, x along a and y in the plane of a and b): C₁₁ = 348, C₁₂ = 84.8, C₁₃ = 93.8, C₃₃ = 336, C₄₄ = 142.", "A polycrystal, by Hill's mean: bulk modulus 175 GPa, shear modulus 134 GPa, Young's modulus 320 GPa, Poisson's ratio 0.20."]}, "run_times": {"this_calculation": ["Our DFT code, RPBE relaxation in a fixed cell for the elastic constants, 4 runs (12 atoms, 1,936 k-points): from 13 s (4 steps) to 67 s (6 steps) on 16 vCPUs (AMD EPYC), summing to 2.2 min."]}}